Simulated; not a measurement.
{"title": "CF₄ breaking its C–F bond, on bare diamond(100), with symmetric dimers (2×1)", "sort": "an etchant's dissociation", "process": "chemical etching, by neutral molecules or atoms in a vacuum, with no ions, light or solvent", "equation": "the surface + CF₄(g) → CF₃ (on 1 C) + F (on 1 C)", "notation": "A star marks an atom that is bound to the rest of the solid, a dot a dangling bond, and (g) one molecule or atom in the gas.", "surface": "bare diamond(100), with symmetric dimers (2×1).", "molecules": ["CF₄, carbon tetrafluoride"], "series": [{"series": "A molecule breaks one of its bonds on a bare surface (the surface: bare diamond(100), with symmetric dimers (2×1))", "what_changes": "the etchant", "here": "CF₄"}, {"series": "A molecule breaks one of its bonds on a bare surface (the etchant: CF₄)", "what_changes": "the surface and its site", "here": "bare diamond(100), with symmetric dimers (2×1)"}], "method": {"slab": "The slab was cut from the bulk crystal, with 8 atomic layers and a back of H-ended dimers. The lowest 3 layers and their H are held. For this record DFT relaxed all but the 64 held atoms of the slab's 144 (C₁₂₈H₁₆), in a periodic cell of 10.06 by 10.06 Å at 90° (1.01 nm²) that is 25 Å high. The cell's sides and the held atoms' places were set beforehand, with our DFT code, another plane-wave PAW code.", "dft": "Plane-wave PAW DFT in VASP 6.6.1, with a cutoff of 500 eV, a 2×2 mesh of k-points shifted from Γ by 0.5 and 0.5 of a step, Gaussian smearing of 0.01 eV and a dipole correction. Each gas is one molecule in a box, at the same cutoff. The PAW datasets are VASP's C_GW_new, F_GW_new and H_GW, whose projectors are applied in real space on slabs. Structures were converged on r²SCAN+rVV10's own forces, to 0.03 eV/Å unless a doubt says otherwise, by our optimiser, in which a learned potential only chooses the next point. Each energy is then a single point from a fresh start, with its total moment held at a whole number. Where a closed shell on a slab had orbitals that polarise easily, or a narrow gap, a start with opposed moments was tried too, and a triplet if that won, if the gap was narrow or, in r²SCAN+rVV10, if one atom had filled and empty levels close together. A molecule with a small gap was tried at other total moments. Other methods began from r²SCAN+rVV10's moments, and on a slab kept an open shell's total. The lowest state is given, and that search can miss a lower one. The values in HSE06-D3(BJ), rev-vdW-DF2 and RPBE are such single points on r²SCAN+rVV10's structures, and not those methods' own minima or saddles. RPBE has no dispersion term, so can put a state that dispersion binds, as it does a large adsorbed molecule, far too high. Short launches in RPBE start each run, seed its spins, and print the charges of r²SCAN+rVV10's orbitals, which they then hold still. Their energies and forces, of which VASP can warn, aren't used. HSE06's exact exchange is on VASP's coarser grid (PRECFOCK = Fast), which by an estimate puts about 1% of such cases off by 0.02 to 0.05 eV, or over 10% of a small value.", "search": "Paths were searched with the potential PET-MAD (PET-MAD-S 1.6, learned from r²SCAN without spin), with D3(BJ) added. From 5 choices of reacting atoms it relaxed 99 poses with the bonds half made, tried to climb from 17 of them to saddles, and drove the bonds from 10 other starts, and found 22 paths, repeats included. The choices were of these sorts: with only F drawn to C; with F drawn to C and C to C. 3 of the lowest paths were then tried in DFT. The record gives one that runs downhill from the gas if there is one, and otherwise the lowest, preferring those without side reactions. Each saddle has a negative curvature in DFT, and was followed down on both sides. A lower path, or another reaction altogether, may exist. Any barrier between the gas and the path's start wasn't searched for in DFT. Beside those counts, a second search from 38 new starts, with another learned potential, offered DFT no further path. The lowest product was sought from poses of the whole gas, and then by 165 relaxations in another learned potential, with the fragments set down at random sites or as in like cases' products. DFT relaxed 3 of the forms that those searches gave. The times that are listed leave out those searches' runs on the potentials.", "zero_point_terms": "They are harmonic, from the vibrations of 11 atoms at and around the reacting bonds, with all the others held. DFT's are from central differences of 0.03 Å, which soften the turning of an X–H, so that a free H₂'s or HF's reads up to about 200i cm⁻¹. "}, "known_errors": ["This sort of step hasn't been checked against measurements. Where 17 saddles from the same search were set against experiments, mostly for small molecules on silicon and metals, r²SCAN+rVV10's energy from the gas was off by 0.38 eV on average (70% of their mean size), and too low in 16. These checks, and any counts of repeated searches, are from calculations in our DFT code, another code. The quickest 26 of 28 steps that were searched afresh in both codes had the same sort of outcome, though in one a search found only a part of the path. Their r²SCAN+rVV10 barriers and other energies differed by a mean 0.018 eV (under 2%), and by at most 0.05 eV but for two reaction energies (0.13 and 0.28 eV), whose searches probably found different products. The other 2 weren't compared.", "In a random 44 steps with a whole barrier, a harder search from another seed moved that by a mean 0.04 eV (3%), and lowered no highest saddle by over 0.05 eV, but in two it found only a barrier 0.3 or 0.5 eV (5 or 48%) higher. Of eight with a partial or stray path, it lowered one by 1.05 eV (75% of those barriers' mean). Of 11 with no barrier, it gave a saddle in one. ", "Energies are electronic ones, extrapolated to no smearing, with no zero-point, thermal or entropy terms and no spin–orbit coupling. They hold for this slab and coverage, and the slab's size wasn't varied for this case.", "The usual search tries only some starts, at nearby pairs of sites, so for a dissociation it can miss a much easier route, such as an attack from another side or by a farther atom."], "doubts": ["Some of these results are doubtful; see the notes after them."], "reacting_bonds": {"mechanism_searched": "One C–F bond parts. The halves were drawn towards open atoms of the surface, but are free to end anywhere, or to part further.", "site_and_mechanism": "with F drawn to C and C to C", "bonds_to_break": ["F146–C145"], "pairs_that_the_search_drew_together": ["C113–F146", "C116–C145"]}, "outcome": "One saddle was found on the path. The lowest product found with no other bond of the gas parted is another form of CF₃ (on 1 C) + F (on 1 C).", "values": [{"quantity": "barrier", "definition": "The energy of the saddle less that of the path's start.", "eV": {"r²SCAN+rVV10": 2.02, "HSE06-D3(BJ)": 2.31, "rev-vdW-DF2": 1.93, "RPBE": 1.97}, "agreement": "The slab's 3 methods with dispersion span 0.38 eV, or 19% of r²SCAN+rVV10's value.", "zero_point_term_to_add_eV": {"r²SCAN+rVV10": -0.09}}, {"quantity": "saddle's energy from the gas", "definition": "The energy of the saddle less that of the reactants apart. It's negative where the saddle lies below the gas's level.", "eV": {"r²SCAN+rVV10": 1.77, "HSE06-D3(BJ)": 2.17, "rev-vdW-DF2": 1.74, "RPBE": 2.12}, "agreement": "The slab's 3 methods with dispersion agree on the sign, and span 0.43 eV, or 24% of r²SCAN+rVV10's value. RPBE, without dispersion, has the same sign as r²SCAN+rVV10.", "zero_point_term_to_add_eV": {"r²SCAN+rVV10": -0.06}}, {"quantity": "reverse barrier", "definition": "The energy of the saddle less that of the path's end.", "eV": {"r²SCAN+rVV10": 4.06, "HSE06-D3(BJ)": 4.26, "rev-vdW-DF2": 3.45, "RPBE": 3.08}, "agreement": "The slab's 3 methods with dispersion span 0.81 eV, or 20% of r²SCAN+rVV10's value.", "zero_point_term_to_add_eV": {"r²SCAN+rVV10": -0.12}}, {"quantity": "largest rise", "definition": "Each method's own largest rise from one state to a later one, between the reactants and the products, among the states that it calculated. In r²SCAN+rVV10 it's from the path's start to the saddle.", "eV": {"r²SCAN+rVV10": 2.02, "HSE06-D3(BJ)": 2.31, "rev-vdW-DF2": 1.93, "RPBE": 2.12}, "agreement": "The slab's 3 methods with dispersion span 0.38 eV, or 19% of r²SCAN+rVV10's value.", "zero_point_term_to_add_eV": {"r²SCAN+rVV10": -0.09}}, {"quantity": "adsorption energy", "definition": "The energy of the path's start less that of the reactants apart. It's negative where the gas binds, before it reacts. Only places near the reacting sites were searched.", "eV": {"r²SCAN+rVV10": -0.25, "HSE06-D3(BJ)": -0.14, "rev-vdW-DF2": -0.19, "RPBE": 0.14}, "agreement": "The slab's 3 methods with dispersion agree on the sign, and span 0.11 eV, or 44% of r²SCAN+rVV10's value. RPBE, without dispersion, has the opposite sign to r²SCAN+rVV10.", "zero_point_term_to_add_eV": {"r²SCAN+rVV10": 0.03}}, {"quantity": "reaction energy", "definition": "The energy of the path's end less that of the reactants apart. It's negative where the step releases energy. The product is the minimum in which this path ends, and may not be the lowest.", "eV": {"r²SCAN+rVV10": -2.29, "HSE06-D3(BJ)": -2.09, "rev-vdW-DF2": -1.71, "RPBE": -0.96}, "agreement": "The slab's 3 methods with dispersion agree on the sign, and span 0.58 eV, or 25% of r²SCAN+rVV10's value. RPBE, without dispersion, has the same sign as r²SCAN+rVV10.", "zero_point_term_to_add_eV": {"r²SCAN+rVV10": 0.06}}, {"quantity": "reaction energy to the lowest product found", "definition": "The energy of the same bond's splitting, to the lowest product of a separate search over sites and conformers, which a learned potential proposed and DFT relaxed. No path to that product was calculated. This case's series take this value. In it C145 is bonded to F149, F148, F147 and C116; F146 is bonded to C113.", "eV": {"r²SCAN+rVV10": -3.01, "HSE06-D3(BJ)": -2.88, "rev-vdW-DF2": -2.81, "RPBE": -1.9}, "agreement": "The slab's 3 methods with dispersion agree on the sign, and span 0.20 eV, or 7% of r²SCAN+rVV10's value. RPBE, without dispersion, has the same sign as r²SCAN+rVV10."}], "rate_constants": {"about": "log₁₀ of rates in s⁻¹ over one saddle at one site, by harmonic transition-state theory. Each takes its method's energies, and r²SCAN+rVV10's quantum vibrations of the atoms that the zero-point terms cover, with those under 50 cm⁻¹ raised to that. The spread is that of the methods with dispersion. It isn't the whole error, since tunnelling, other paths, anharmonic motion and the other atoms' entropy are left out. None is given where a barrier is too low for the theory, or from a molecule that the method binds by under 3kT. They haven't been checked against measurements, and aren't rates of growth or etching.", "tables": [{"of": "From the gas over the saddle. It's for a free site and an ideal gas at 1 Torr, and holds while adsorbed molecules mostly desorb again. None is given where they would mostly fill the site.", "rates": [{"celsius": 25, "log10_per_second": {"r²SCAN+rVV10": -27.1, "HSE06-D3(BJ)": -33.8, "rev-vdW-DF2": -26.6, "RPBE": -32.9}, "spread_in_decades": 7.2}, {"celsius": 250, "log10_per_second": {"r²SCAN+rVV10": -14.0, "HSE06-D3(BJ)": -17.8, "rev-vdW-DF2": -13.7, "RPBE": -17.3}, "spread_in_decades": 4.1}, {"celsius": 600, "log10_per_second": {"r²SCAN+rVV10": -6.8, "HSE06-D3(BJ)": -9.1, "rev-vdW-DF2": -6.6, "RPBE": -8.8}, "spread_in_decades": 2.5}]}, {"of": "From the path's start over the saddle. The molecule can desorb instead, so this doesn't rank gases by how readily they react.", "rates": [{"celsius": 25, "log10_per_second": {"r²SCAN+rVV10": -20.4, "HSE06-D3(BJ)": -25.3, "rev-vdW-DF2": -18.7, "RPBE": null}, "spread_in_decades": 6.6}, {"celsius": 250, "log10_per_second": {"r²SCAN+rVV10": -6.0, "HSE06-D3(BJ)": null, "rev-vdW-DF2": -5.1, "RPBE": null}}]}, {"of": "Backwards from the path's end over the saddle. ", "rates": [{"celsius": 25, "log10_per_second": {"r²SCAN+rVV10": -52.6, "HSE06-D3(BJ)": -55.9, "rev-vdW-DF2": -42.2, "RPBE": -36.0}, "spread_in_decades": 13.7}, {"celsius": 250, "log10_per_second": {"r²SCAN+rVV10": -23.4, "HSE06-D3(BJ)": -25.3, "rev-vdW-DF2": -17.5, "RPBE": -14.0}, "spread_in_decades": 7.8}, {"celsius": 600, "log10_per_second": {"r²SCAN+rVV10": -7.8, "HSE06-D3(BJ)": -9.0, "rev-vdW-DF2": -4.3, "RPBE": -2.2}, "spread_in_decades": 4.7}]}]}, "notes": ["In rev-vdW-DF2 the atoms' moments differ much from r²SCAN+rVV10's in the surface before the step, the path's start, the saddle and the path's end.", "In RPBE the atoms' moments differ much from r²SCAN+rVV10's in the surface before the step, the path's start, the saddle and the path's end."], "states": {"about": "All of these are r²SCAN+rVV10's, unless a key names another method. An atom's number is its place in the cell, and a bonded neighbour is any atom within about 1.3 times the sum of the covalent radii, which at a saddle can be a mere contact. Energies count from the surface before the step, with any arriving gas far away. An imaginary wavenumber is from DFT's curvature along a direction that the optimiser's model gave, so its size is roughly a lower limit. Stiff vibrations are the harmonic ones above 1300 cm⁻¹, of the atoms around the reacting bonds alone. An atom's moment is that within its Voronoi cell. A slab's gap and edges are those of the whole thin slab at its k-points, surface states and underside included, so they aren't the material's own. Those points omit Γ, so they can overstate even the slab's gap, and serve only to compare states. Where a molecule has no bound empty level, its LUMO is a state of its box. The dipole is the whole cell's, and is positive where its positive end is on top. Bader's charges are from VASP's smooth valence density, in basins that critic2 found, and in tests lay up to 0.23 e from those of our DFT code (about 6% of Si's, and 10% of H's). Bader's charges are left out where their basins were doubtful, and on a slab with covalent bonds between like atoms, where their signs can mislead. Hirshfeld's are on another scale, and are usually several times smaller. ", "in_order": [{"state": "the surface before the step", "is": "a minimum", "bonded_neighbours_Å": {"C113": "C116 1.39, C102 1.51, C98 1.51", "C116": "C113 1.39, C97 1.51, C101 1.51"}, "bader_charges_e": {"C113": -0.01, "C116": -0.08}, "hirshfeld_charges_e": {"C113": -0.02, "C116": -0.02}, "moments_muB": {"cell": 0.0, "C128": -0.36, "C125": 0.36, "C122": 0.35, "C127": -0.35}, "gap_eV": {"r²SCAN+rVV10": 1.83, "HSE06-D3(BJ)": 2.64}, "band_edges_from_the_vacuum_eV": {"r²SCAN+rVV10": {"highest_filled": -5.95, "lowest_empty": -4.12}, "HSE06-D3(BJ)": {"highest_filled": -6.36, "lowest_empty": -3.73}}, "dipole_e_Å": -1.47}, {"state": "the arriving gas", "is": "a molecule of CF₄", "lengths_Å": {"F146–C145": 1.32}, "bonded_neighbours_Å": {"C145": "F148 1.32, F149 1.32, F146 1.32, F147 1.32", "F146": "C145 1.32"}, "bader_charges_e": {"C145": 2.64, "F146": -0.66}, "hirshfeld_charges_e": {"C145": 0.36, "F146": -0.09}, "homo_lumo_gap_eV": {"r²SCAN+rVV10": 10.78, "HSE06-D3(BJ)": 11.86}}, {"state": "the path's start", "is": "a minimum", "energy_eV": -0.25, "lengths_Å": {"F146–C145": 1.33, "C113–F146": 3.19, "C116–C145": 4.72}, "stiff_vibrations_per_cm": [1386], "bonded_neighbours_Å": {"C113": "C116 1.39, C102 1.51, C98 1.51", "C116": "C113 1.39, C97 1.51, C101 1.51", "C145": "F147 1.32, F149 1.32, F148 1.33, F146 1.33", "F146": "C145 1.33"}, "bader_charges_e": {"C113": 0.0, "C116": -0.08, "C145": 2.63, "F146": -0.67, "sum over the atoms from the gas": -0.03}, "hirshfeld_charges_e": {"C113": -0.02, "C116": -0.02, "C145": 0.35, "F146": -0.08}, "moments_muB": {"cell": 0.0, "C121": -0.36, "C124": 0.36, "C118": -0.35, "C119": 0.35}, "gap_eV": {"r²SCAN+rVV10": 1.82, "HSE06-D3(BJ)": 2.63}, "dipole_e_Å": -1.43}, {"state": "the saddle", "is": "a saddle", "energy_eV": 1.77, "lengths_Å": {"F146–C145": 1.86, "C113–F146": 1.69, "C116–C145": 4.48}, "imaginary_wavenumber_per_cm": 704, "bonded_neighbours_Å": {"C113": "C116 1.48, C98 1.51, C102 1.51, F146 1.69", "C116": "C113 1.48, C97 1.50, C101 1.50", "C145": "F149 1.31, F148 1.31, F147 1.31", "F146": "C113 1.69"}, "bader_charges_e": {"C113": 0.21, "C116": -0.01, "C145": 2.22, "F146": -0.53, "sum over the atoms from the gas": -0.28}, "hirshfeld_charges_e": {"C113": 0.05, "C116": -0.02, "C145": 0.31, "F146": -0.16}, "moments_muB": {"cell": 0.0, "C116": 0.63, "C145": -0.4, "C124": 0.36, "C121": -0.36}, "gap_eV": {"r²SCAN+rVV10": 1.34, "HSE06-D3(BJ)": 1.94}, "dipole_e_Å": -1.37}, {"state": "the path's end", "is": "a minimum", "energy_eV": -2.29, "lengths_Å": {"F146–C145": 2.82, "C113–F146": 1.36, "C116–C145": 5.04}, "bonded_neighbours_Å": {"C113": "F146 1.36, C102 1.54, C98 1.54, C116 1.56", "C116": "C101 1.48, C97 1.48, C113 1.56", "C145": "F149 1.34, F148 1.34, F147 1.35, C114 1.55", "F146": "C113 1.36"}, "hirshfeld_charges_e": {"C113": 0.09, "C116": 0.0, "C145": 0.27, "F146": -0.1}, "moments_muB": {"cell": 0.0, "C115": 0.76, "C116": -0.75, "C123": 0.39, "C121": -0.38}, "gap_eV": {"r²SCAN+rVV10": 1.96, "HSE06-D3(BJ)": 2.75}, "dipole_e_Å": -1.67, "other_bonds_since_the_reactants": "C114–C145 formed"}]}, "structures": {"about": "Positions in Å of the reacting groups and the atoms that hold them, with the vacuum along +z. The minima and saddles are r²SCAN+rVV10's. The slab is periodic in its plane, so two bonded atoms may be printed a cell apart.", "the path's start": "C97 6.29 6.41 12.32; C98 6.29 8.74 12.35; C101 8.80 6.41 12.32; C102 8.80 8.74 12.35; C113 7.55 8.26 13.03; C114 7.55 11.91 13.01; C116 7.55 6.87 13.01; C145 7.75 10.39 16.17; F146 8.77 9.97 15.43; F147 7.91 11.67 16.46; F148 6.62 10.22 15.48; F149 7.69 9.68 17.28", "the saddle": "C97 6.30 6.40 12.33; C98 6.30 8.74 12.34; C101 8.79 6.40 12.33; C102 8.80 8.74 12.34; C113 7.55 8.30 13.06; C114 7.55 11.91 13.01; C116 7.55 6.83 13.05; C145 7.61 10.08 16.13; F146 7.55 9.04 14.59; F147 8.66 10.85 16.00; F148 6.49 10.75 16.17; F149 7.73 9.24 17.13", "the path's end": "C97 6.30 6.38 12.31; C98 6.30 8.74 12.35; C101 8.79 6.38 12.31; C102 8.79 8.74 12.35; C113 7.55 8.31 13.14; C114 7.55 11.85 13.18; C116 7.55 6.75 13.02; C145 7.55 11.50 14.69; F146 7.55 8.69 14.45; F147 7.55 12.63 15.44; F148 6.45 10.82 15.06; F149 8.64 10.82 15.06"}, "notes_on_the_results": {"doubts": ["In r²SCAN+rVV10 this slab is slightly lower with weak magnetic moments, which may be an artefact of the functional."]}, "run_times": ["search for the step's paths with the learned potential PET-MAD and D3(BJ) (149 atoms): 2,056 s on 16 vCPUs (AMD EPYC).", "starts for a second search with the learned potential PET-MAD and D3(BJ) (149 atoms): 487 s on 8 vCPUs (AMD EPYC).", "searches for saddles and their ends with a learned potential, and not DFT (149 atoms): 81 s on one shared H100.", "r²SCAN+rVV10 relaxation in VASP, with the learned potential PET-MAD choosing the steps, 6 runs (144 to 149 atoms): 421 to 3,351 s each on 32 vCPUs (AMD EPYC, Intel Xeon).", "r²SCAN+rVV10 single point in VASP, after a rough start in RPBE, 9 runs (144 to 149 atoms): 1,417 to 3,482 s each on 32 vCPUs (AMD EPYC, Intel Xeon).", "r²SCAN+rVV10 relaxation of a molecule in VASP, with the learned potential PET-MAD choosing the steps (5 atoms): 335 s on 8 vCPUs (AMD EPYC).", "r²SCAN+rVV10 single point of a molecule in VASP, after a rough start in RPBE (5 atoms): 136 s on 8 vCPUs (AMD EPYC).", "r²SCAN+rVV10 search for saddles and their ends in VASP, with the learned potential PET-MAD choosing the steps (149 atoms): 65,391 s on 32 vCPUs (AMD EPYC).", "rev-vdW-DF2 single point in VASP, after a rough start in RPBE, 5 runs (144 to 149 atoms): 365 to 1,489 s each on 32 vCPUs (AMD EPYC, Intel Xeon).", "RPBE single point in VASP, after a rough start in RPBE, 5 runs (144 to 149 atoms): 384 to 1,124 s each on 32 vCPUs (AMD EPYC, Intel Xeon).", "HSE06-D3(BJ) single point in VASP, after a rough start in RPBE, 5 runs (144 to 149 atoms): 4,948 to 9,943 s each on 32 vCPUs (AMD EPYC).", "rev-vdW-DF2 single point of a molecule in VASP, after a rough start in RPBE (5 atoms): 41 s on 8 vCPUs (AMD EPYC).", "RPBE single point of a molecule in VASP, after a rough start in RPBE (5 atoms): 19 s on 8 vCPUs (AMD EPYC).", "HSE06-D3(BJ) single point of a molecule in VASP, after a rough start in RPBE (5 atoms): 29 s on 8 vCPUs (AMD EPYC).", "r²SCAN+rVV10 force constants by finite differences in VASP, 4 runs (144 to 149 atoms): 7,249 to 14,865 s each on 32 vCPUs (AMD EPYC, Intel Xeon).", "r²SCAN+rVV10 force constants by finite differences in VASP (5 atoms): 697 s on 8 vCPUs (AMD EPYC)."]}